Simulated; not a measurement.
{"conductor": "Pd2Al3 (D513)", "space_group": "P-3m1 (164)", "shape": "a free-standing wire along [2-1-10]", "atoms_in_the_bare_cut's_repeat": "Al18Pd12", "nominal_diameter_nm_at_r²SCAN's_lattice": 1.2, "series": ["The wires of Pd2Al3 (D513) along [2-1-10]", "Conductors' bare wires of about 1.25 nm in diameter"], "about": "The ballistic conductance counts the channels that are open along the current, with the atoms at rest. It's the most that this perfect periodic structure could pass, with ideal contacts, and isn't a resistivity: a real line conducts far less once it's longer than a mean free path, and roughness can scatter its surface's states most.", "method": "Plane-wave PAW DFT in VASP, in r²SCAN, PBEsol, RPBE and PBEsol+SOC, at 450 eV, with the datasets Al and Pd, about 11 Å of vacuum and no dipole correction. The structure is r²SCAN's, and in PBEsol and RPBE it's scaled evenly to that method's own bulk volume, without being relaxed again. PBEsol+SOC adds spin–orbit coupling to PBEsol's converged potential, without further self-consistency. The self-consistent run, which gives the work function, has a Gaussian smearing of 0.06 eV, and k-points that span 60 Å or more. In its fixed potential we took the bands and their slopes at 43 k-points in r²SCAN, on a mesh that is 3 times as fine near the Fermi level. Our own script then continued each level linearly across its cell of that mesh, found the chemical potential at 300 K, and averaged the number of open channels over the electrons' energies. The bulk's values are calculated likewise, along the same direction. The nominal diameter and cross-section are those of a cylinder that holds the conductor's atoms at the bulk's mean volume for an atom. The excess energy is at 0 K, over as much of the bulk crystal as its atoms make. 1 fΩ m² is 10⁻¹⁵ Ω m², and one quantum is 77.5 µS.", "structure_found_by": "Of the round cuts of about this diameter through the crystal, we took the one that breaks the fewest bonds for its girth and keeps near the formula, by a count of bonds and not by DFT. It keeps r²SCAN's bulk lattice along its axis, in the shortest repeat. PBEsol relaxed all its atoms, both as cut and from a shaken start with no symmetry. The shaken one ended no lower, to within 9 meV, so r²SCAN then relaxed the other. Longer repeats and other packings weren't searched, so it needn't be the lowest form, and a real wire might reconstruct or break up. r²SCAN's relaxation has 0.1 eV of smearing, and k-points that span 80 Å or more. With those it also tried a start with parallel moments and one with mixed signs. No moment of 0.1 μB stayed that lowers the cell by 3 meV, so the final runs start with no spin. r²SCAN was also searched again with its final run's settings, from parallel and mixed moments, and the lowest settled state is taken if it's over 3 meV lower, in that method alone and with no further relaxation.", "tests": "Our sums gave free electrons' exact conductance within 1% in one, two and three dimensions, but they can miscount at a node or a small gap, usually upwards, unless the mesh there is very fine. Several metals' bulk conductances are within about 1% of those that a second code, our DFT code, gave by another method, and CoSi's and CuAl2's within 3%. A finer mesh moved most tested bulks' by at most about 1%. In six wires, of Cu, Ru, Mo, NiAl, CoSi and NbAs, a cutoff of 600 eV, 5 Å more vacuum or denser k-points in the self-consistent run moved r²SCAN's conductance by at most 1.3%, its excess energy by 0.2% and its work function by 0.09 eV (2%). Two other settings matter more. ", "lab_check": "The conductance hasn't been checked against measurements. The work functions missed our check, on 24 clean faces of ten elements, in films of 1.5 nm or more, against Derry, Kern and Worth's recommended values (as arXiv:1902.07811 quotes them). On average r²SCAN's were 0.28 eV (5.9%) off, PBEsol's 0.20 eV (4.2%) and RPBE's 0.41 eV (8.7%), mostly too low, where our mark was 5%. Their changes between faces were 38 to 43% off, against a mark of 35%, though about 89% had the right sign.", "results": {"r²SCAN": {"ballistic_conductance_along": {"[2-1-10]": {"in_quanta_of_2e2_over_h": 6.34, "per_area_of_the_cross_section_per_fOhm_m2": 0.434, "the_bulk's_per_fOhm_m2": 0.538, "over_the_bulk's": 0.807, "quanta_with_the_chemical_potential_shifted_by_eV": {"-0.2": 6.48, "-0.1": 6.57, "+0.1": 7.38, "+0.2": 7.55}, "conductivity_over_the_bulk's_if_all_states_had_one_lifetime": 0.505}}, "density_of_states_at_the_chemical_potential_per_eV_and_atom_of_the_conductor": 0.331, "the_bulk's_density_of_states": 0.22, "work_function_eV": 4.34, "excess_energy_eV_per_atom": 0.621, "excess_energy_per_nominal_surface_J_m2": 1.88}, "PBEsol": {"lengths_scaled_by": 0.9976, "ballistic_conductance_along": {"[2-1-10]": {"in_quanta_of_2e2_over_h": 6.43, "per_area_of_the_cross_section_per_fOhm_m2": 0.443, "the_bulk's_per_fOhm_m2": 0.558, "over_the_bulk's": 0.794, "quanta_with_the_chemical_potential_shifted_by_eV": {"-0.2": 7.7, "-0.1": 6.72, "+0.1": 7.72, "+0.2": 7.61}, "conductivity_over_the_bulk's_if_all_states_had_one_lifetime": 0.49}}, "density_of_states_at_the_chemical_potential_per_eV_and_atom_of_the_conductor": 0.355, "the_bulk's_density_of_states": 0.239, "work_function_eV": 4.34, "excess_energy_eV_per_atom": 0.629, "excess_energy_per_nominal_surface_J_m2": 1.91}, "RPBE": {"lengths_scaled_by": 1.014, "ballistic_conductance_along": {"[2-1-10]": {"in_quanta_of_2e2_over_h": 6.68, "per_area_of_the_cross_section_per_fOhm_m2": 0.445, "the_bulk's_per_fOhm_m2": 0.546, "over_the_bulk's": 0.816, "quanta_with_the_chemical_potential_shifted_by_eV": {"-0.2": 7.84, "-0.1": 6.92, "+0.1": 8.05, "+0.2": 7.55}, "conductivity_over_the_bulk's_if_all_states_had_one_lifetime": 0.469}}, "density_of_states_at_the_chemical_potential_per_eV_and_atom_of_the_conductor": 0.399, "the_bulk's_density_of_states": 0.251, "work_function_eV": 4.21, "excess_energy_eV_per_atom": 0.513, "excess_energy_per_nominal_surface_J_m2": 1.51}, "PBEsol+SOC": {"lengths_scaled_by": 0.9976, "ballistic_conductance_along": {"[2-1-10]": {"in_quanta_of_2e2_over_h": 6.43, "per_area_of_the_cross_section_per_fOhm_m2": 0.443, "the_bulk's_per_fOhm_m2": 0.555, "over_the_bulk's": 0.797, "quanta_with_the_chemical_potential_shifted_by_eV": {"-0.2": 7.55, "-0.1": 6.69, "+0.1": 7.59, "+0.2": 7.28}, "conductivity_over_the_bulk's_if_all_states_had_one_lifetime": 0.484}}, "density_of_states_at_the_chemical_potential_per_eV_and_atom_of_the_conductor": 0.354, "the_bulk's_density_of_states": 0.239}}, "agreement_on_the_conductance_per_area": {"[2-1-10]": {"range_across_methods_as_percent_of_their_mean": 3, "it_is": "below the bulk's in every method"}}, "inside_the_wire": {"about": "In r²SCAN. The shares of the conductance along [2-1-10] weigh each state by its projections on the atoms' spheres, which favour d orbitals.", "a_bond_joins_atoms_of_the_ideal_cut_within_A": 3.08, "percent_of_the_bulk's_bonds_lost": 20, "mean_change_in_a_bond's_length_percent": -0.9, "widest_distance_across_between_nuclei_A": 11.4, "percent_of_atoms_that_lost_a_bond": 67, "percent_of_the_conductance_on_those": 71}, "structure_in_r²SCAN": {"repeat_A": [[4.2184, 0.0, 0.0]], "currents'_directions": {"[2-1-10]": [1.0, 0.0, 0.0]}, "atoms_A": [["Al", 2.109, 5.656, 9.217], ["Al", 0.0, 6.91, 10.738], ["Pd", 2.109, 5.617, 11.677], ["Pd", 0.0, 6.806, 8.228], ["Al", 2.109, 3.216, 10.726], ["Al", 0.0, 4.418, 12.365], ["Al", 0.0, 4.374, 7.224], ["Pd", 2.109, 3.232, 8.257], ["Pd", 2.109, 5.646, 6.681], ["Al", 2.109, 7.995, 12.605], ["Al", 2.109, 8.09, 7.283], ["Pd", 0.0, 6.765, 13.377], ["Al", 0.0, 2.124, 9.217], ["Al", 0.0, 9.28, 9.089], ["Pd", 0.0, 1.916, 11.728], ["Pd", 0.0, 9.296, 11.602], ["Pd", 2.109, 3.219, 13.415], ["Al", 2.109, 5.626, 14.281], ["Al", 0.0, 6.83, 5.514], ["Al", 2.109, 10.301, 10.719], ["Pd", 0.0, 9.175, 6.568], ["Pd", 0.0, 1.931, 6.724], ["Al", 2.109, 3.192, 5.537], ["Pd", 2.109, 10.355, 8.26], ["Al", 2.109, 0.831, 12.245], ["Al", 2.109, 0.824, 6.964], ["Al", 0.0, 2.373, 14.273], ["Al", 0.0, 9.236, 14.174], ["Al", 2.109, 5.485, 4.196], ["Pd", 2.109, 10.283, 13.298]]}, "run_times": ["r²SCAN relaxation of a bulk crystal, in VASP, 2 runs (5 atoms): 88 to 93 s each on 16 vCPUs (AMD EPYC, Intel Xeon).", "r²SCAN bands of a bulk crystal, in VASP (5 atoms): 320 s on 32 vCPUs (AMD EPYC).", "PBEsol relaxation of a bulk crystal, in VASP, 2 runs (5 atoms): 19 to 89 s each on 16 vCPUs (AMD EPYC).", "PBEsol bands of a bulk crystal, in VASP (5 atoms): 315 s on 32 vCPUs (Intel Xeon).", "RPBE relaxation of a bulk crystal, in VASP, 2 runs (5 atoms): 21 to 83 s each on 16 vCPUs (AMD EPYC).", "RPBE bands of a bulk crystal, in VASP (5 atoms): 164 s on 32 vCPUs (AMD EPYC).", "PBEsol bands with spin–orbit coupling of a bulk crystal, in VASP (5 atoms): 662 s on 32 vCPUs (AMD EPYC).", "PBEsol relaxation of a wire, in VASP, 2 runs (30 atoms): 543 to 702 s each on 32 vCPUs (AMD EPYC).", "r²SCAN relaxation of a wire, in VASP (30 atoms): 1,076 s on 32 vCPUs (Intel Xeon).", "r²SCAN single point of a wire, in VASP, 4 runs (30 atoms): 1,113 to 2,539 s each on 32 vCPUs (AMD EPYC, Intel Xeon).", "r²SCAN bands of a wire, in VASP (30 atoms): 1,959 s on 32 vCPUs (AMD EPYC).", "r²SCAN single point of a bulk crystal, in VASP (5 atoms): 387 s on 16 vCPUs (AMD EPYC).", "PBEsol bands of a wire, in VASP (30 atoms): 867 s on 32 vCPUs (AMD EPYC).", "PBEsol single point of a bulk crystal, in VASP (5 atoms): 219 s on 16 vCPUs (AMD EPYC).", "RPBE bands of a wire, in VASP (30 atoms): 1,069 s on 32 vCPUs (Intel Xeon).", "RPBE single point of a bulk crystal, in VASP (5 atoms): 138 s on 16 vCPUs (Intel Xeon).", "PBEsol bands with spin–orbit coupling of a wire, in VASP (30 atoms): 3,529 s on 32 vCPUs (AMD EPYC)."]}